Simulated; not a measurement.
{"formula": "Rb2LiAlH6", "space_group": "P-3m1", "property": "electric field gradients and quadrupole couplings", "method": {"name": "r²SCAN", "program": "dft", "known_error": "In our tests on 74 crystals, 83 quadrupole couplings of various elements lay typically 10% from the measured ones, and within 25% four times in five, though small ones can be far off."}, "notes": ["The gradients are for atoms at rest. Vzz is the tensor's principal value of largest size. A coupling is the size of eQVzz/h, for the isotope's tabulated quadrupole moment Q (Stone, IAEA, INDC(NDS)-0833, 2021).", "Our tests had no ²H.", "The remaining notes are on the crystal's structure and ground state.", "The gap in r²SCAN is typically 20 to 30% too narrow, by our tests."], "structure": {"cell": {"a": 5.875, "c": 4.871}, "sites": [["Rb", "2d", "1/3", "2/3", 0.2517], ["Li", "1a", 0, 0, 0], ["Al", "1b", 0, 0, 0.5], ["H", "6i", 0.1377, 0.8623, 0.7194]], "relaxed_in": "r²SCAN", "starting_structure": "a calculated one, made by putting other elements into a structure from the Materials Project or the Crystallography Open Database and relaxing it with the learned potential PET-OMat"}, "values": {"sites": {"Rb": {"Vzz_1e21_V_per_m2": 2.26, "asymmetry": 0.0, "isotope": "87Rb", "quadrupole_coupling_size_MHz": 7.28, "highest_NQR_line_MHz": 3.64}, "Li": {"Vzz_1e21_V_per_m2": 0.017, "asymmetry": 0.0, "isotope": "7Li", "quadrupole_coupling_size_MHz": 0.017, "highest_NQR_line_MHz": 0.008}, "Al": {"Vzz_1e21_V_per_m2": -0.75, "asymmetry": 0.0, "Vzz_axis": "along c", "isotope": "27Al", "quadrupole_coupling_size_MHz": 2.67, "highest_NQR_line_MHz": 0.801}, "H": {"Vzz_1e21_V_per_m2": 0.47, "asymmetry": 0.33, "isotope": "2H", "quadrupole_coupling_size_MHz": 0.033, "highest_NQR_line_MHz": 0.027}}}, "ground_state": {"method": "r²SCAN", "program": "dft", "energy_above_hull_meV_per_atom": 0, "magnetic_order": "none"}, "notes_on_the_results": {"notes": ["By Löwdin's projections, Al's p orbital along the axis of Vzz holds 0.80 electrons, and the two across it 0.76 each on average. These counts move charge from anions to cations, so they compare only between sites with like neighbours, and to about 0.03 electron. In our tests an imbalance of under 0.2 electron followed the gradient poorly."]}, "run_times": {"this_property": ["r²SCAN single point with electric field gradients (10 atoms, 384 k-points): 6 s on 4 vCPUs (Intel Xeon).", "r²SCAN single point (10 atoms, 384 k-points): 6 s on 4 vCPUs (Intel Xeon).", "Together these used 48 vCPU-seconds."]}}